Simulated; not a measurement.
{"formula": "LaCuO2", "space_group": "R-3m", "property": "relaxed structure and ground state", "method": {"name": "vdW-DF2", "program": "VASP 6.6.1", "in_general": "The crystal is relaxed with density functional theory in VASP, a plane-wave PAW code, using vdW-DF2, a nonlocal van der Waals functional, with spin. DFT starts from a learned potential's guess (PET-MAD or PET-OMat) where that lies near the starting structure, and from the starting structure too where the guess goes far. A few collinear magnetic orders are tried wherever a moment survives, and the relaxation keeps the starting symmetry unless such an order lowers it. All this is at 0 K, for perfectly ordered crystals, without zero-point energy, spin–orbit coupling or a Hubbard U. VASP gives the energies, forces and stresses, and our own optimiser moves the atoms and the cell, with the stress corrected for the finite cutoff."}, "values": {"volume_Å3_per_atom": 19.4, "density_g_per_cm3": 5.02, "formation_energy_eV_per_atom": -2.688, "band_gap_eV": 2.69, "least_direct_gap_eV": 2.72, "magnetic_order": "none"}, "structure": {"cell": {"a": 3.924, "c": 17.456}, "sites": [["La", "3a", 0, 0, 0], ["Cu", "3b", 0, 0, 0.5], ["O", "6c", 0, 0, 0.3939]], "relaxed_in": "vdW-DF2", "starting_structure": "a measured one from the Crystallography Open Database", "before_relaxation": {"space_group": "R-3m", "cell": {"a": 3.83, "c": 17.1}, "sites": [["La", "3a", 0, 0, 0], ["Cu", "3b", 0, 0, 0.5], ["O", "6c", 0, 0, 0.392]]}}, "measured": ["Measured at an unlisted temperature: a = 3.830 Å and c = 17.100 Å (Haas and Kordes, Zeitschrift für Kristallographie 129, 259, 1969; COD 9008169). The relaxed volume is 7.2% larger. In the measured cell, the relaxed fractional coordinates put every atom within 0.04 Å of its measured place."], "notes_on_the_results": {"notes": ["Relaxed LaCuO₂: space group R-3m, 4 atoms in the primitive cell, 19.40 Å³ per atom, 5.02 g/cm³", "Neighbours: La has 6 O at 2.50 Å. Cu has 2 O at 1.85 Å (180° apart). O has 1 Cu at 1.85 Å and 3 La at 2.50 Å. The shortest La–Cu distance is 3.69 Å, La–La 3.92 Å and Cu–Cu 3.92 Å.", "Formation energy: −2.688 eV per atom, from double hcp La (space group P6_3/mmc), fcc Cu (space group Fm-3m) and O₂ molecules.", "Magnetism: no moments survive from a start with parallel spins.", "Band gap (vdW-DF2): 2.69 eV, indirect, from the zone-boundary point k = (0, 0, 1.5) to the zone-boundary point k = (0.5, 0, 0.5). The least direct gap is 2.72 eV, at the zone-boundary point k = (0.5, 0, 0.5). Here k is in the reciprocal axes of the conventional cell."]}, "run_times": {"this_calculation": ["VASP, vdW-DF2 single point, 2 runs (4 atoms): 20 s (108 k-points, spin-polarised, light settings) and 30 s (256 k-points) on 16 vCPUs.", "The learned potential PET-OMat, finite-difference Hessian to precondition DFT's relaxation (4 atoms): 5 s on 4 vCPUs (AMD EPYC).", "VASP, vdW-DF2 relaxation (4 atoms, 108 k-points, 3 steps): 57 s on 16 vCPUs (Intel Xeon).", "VASP, vdW-DF2 single point with band energies (4 atoms, 108 k-points, bands at 106 k-points): 38 s on 16 vCPUs (Intel Xeon).", "Together these used 39 vCPU-minutes."]}}